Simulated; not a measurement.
{"film": "amorphous In–Ga–Zn oxide (In:Ga:Zn = 1:3:6)", "defect": "one H in an oxygen vacancy", "method": "Plane-wave PAW DFT in VASP 6.6.1, with the potentials In_d, Ga_d_GW, Zn, O and H, at 450 eV, in a periodic amorphous cell of about 72 metal atoms, made self-consistent at the one k-point (¼, ¼, ¼). Each run begins with a rough one in PBEsol, which in a charged cell gives a BRMIX warning, as it starts from neutral atoms. Every run is a single point at a structure that r²SCAN relaxed in our DFT code, in a cell that a learned potential had quenched. A defect's structure is a minimum from a search about one site. It needn't be the lowest there, nor its charge the stable one. The cell has one defect for about 100 O, and a uniform background cancels any charge. Its O are matched to the perfect film's by the least movement, which also names any vacant site, and a distance from the defect is from the nearest of that site and its H. r²SCAN and LAK are meta-GGAs, and HSE06 is a screened hybrid. A hyperfine coupling, as ESR or ENDOR sees it, is between the cell's one unpaired electron and a nucleus, with the atoms at rest, scalar relativity and no spin–orbit coupling. It has an isotropic (Fermi contact) part and a dipolar one, and its principal values include both. The core's polarisation is included for O, and left out for the metals. The nuclear g-factors are 5.586 for ¹H, −0.758 for ¹⁷O, 1.231 for ¹¹⁵In, 1.344 for ⁶⁹Ga and 0.350 for ⁶⁷Zn, from PySCF's table. An atom's spin is that within its own sphere, so the atoms' spins add up to less than one, and H's small sphere holds only about 37% of a neutral H atom's. The spread is the share of the atoms over which the spin lies, by the participation ratio of their spins' sizes. The pattern's standard deviation is that in field of all the ESR lines together, resolved splittings included, from the couplings of all the cell's In, Ga and H, taken as those isotopes, over all directions, at a g of 2 and in a much greater field. It isn't one line's width, and where one nucleus gives most of it, ESR may see separate lines. In, Ga and Zn count as bonded to O within 2.65, 2.35 and 2.5 Å, and to H within 2.45, 2.2 and 2.25, and H to O within 1.3.", "film's_making": "The film is modelled by 8 cubic, periodic and stoichiometric cells of 154 atoms, with no surface and no hydrogen of their own. A learned potential cooled each from a melt, at 10 K/ps from 1,900 to 700 K, at no pressure. r²SCAN relaxed the cells to zero pressure, though a cube keeps a shear stress of about 1 GPa, and aged them: it put a vacancy (neutral, and +2) or a proton at each O, or a hydride beside each metal atom, relaxed, undid that and relaxed again, and kept any form that was over 0.04 eV lower with no O–O or metal–metal bond. A wider search can still find lower ones. A sputtered or ALD film isn't made so, and its structure may differ.", "known_errors": "Such a form is almost never the stable one, and many sites have none. Of about 2,100, 99% lay over the mean of the two neighbouring charges in HSE06, and a neutral H atom by 1.7 to 3.2 eV. In eight small radicals in r²SCAN, each element's largest principal values were on average within 3% of those of PySCF with all electrons. In another, whose spin lies in a p orbital of O, r²SCAN's isotropic part there was 50% too large, and HSE06's 4%. At a Zn with spin in its d shell, the core's term that is left out can exceed the isotropic coupling. In six defects' cells in r²SCAN, four k-points moved the largest isotropic coupling by at most 3%, though in three the gap closed, so a larger cell, which wasn't tried, might not hold the electron so. LAK's and HSE06's values are at r²SCAN's structure, and would differ at their own. No second code has repeated a film.", "lab_check": "Against the largest principal values at ten nuclei, of interstitial Zn in ZnSe, H in CaF₂, muonium in MgO and the radicals ZnH, GaO and InO, HSE06's median miss was 5%, with eight within 30%, which passes our bars of 15% and three quarters. r²SCAN's was 5%, and LAK's 6%. But the only Ga and In among them, in GaO and InO, were 46 and 68% too small in HSE06, 30 and 44% in r²SCAN, and 10 and 12% in LAK. We found no measured coupling of a vacancy, or in a film.", "series": "Hyperfine couplings: single H atoms in oxygen vacancies in amorphous In–Ga–Zn oxide (In:Ga:Zn = 1:3:6)", "cell": {"name": "cell 7, site 102", "atoms_with_no_defect": "In7 Ga21 Zn42 O84", "side_Å": 12.59, "film's_density_g/cm³": 5.44}, "charge": "0", "hydrogen_is": "H on metal", "metals_about_the_vacant_site_in_the_perfect_film": "GaZn3", "atoms_within_4_Å_of_the_defect_or_described_below,_by_their_numbers_in_this_cell,_xyz_in_Å": "the vacant site: 0.25 0.19 -0.21; H 153: 0.00 0.00 0.00; Ga 24: 0.18 -1.56 0.61; Zn 49: -1.00 1.37 0.30; Zn 28: -0.22 0.61 -2.31; O 82: 1.80 1.91 -1.02; Zn 51: 2.64 1.27 0.52; O 72: 1.34 -2.29 -0.60; O 124: -1.47 -2.31 0.20; O 127: 0.98 -1.42 2.26; O 107: -2.03 1.11 1.88; O 137: -1.17 -1.12 -2.58; O 78: -0.27 3.03 0.83; Ga 9: -2.35 -1.85 -1.35; O 132: 3.60 -0.46 0.43; Zn 68: 3.10 -1.58 -1.06; Zn 40: 1.29 3.62 -0.34; O 120: 1.31 0.84 -3.61; Zn 57: 2.88 1.52 -2.57; O 136: -1.12 2.17 -3.20; O 88: 2.81 1.23 2.48; Zn 34: -1.34 3.43 -1.78", "about_this_form": ["In r²SCAN this form's highest filled level lies over the conduction edge or within 0.3 eV of it, so in a larger cell the band may take its electrons."], "electrons": "one more than O²⁻, OH⁻, H⁻ and H₂ need", "energy_over_the_mean_of_the_two_neighbouring_charges'_forms_in_HSE06_in_dft,_which_is_positive_if_this_form_is_never_the_stable_one_eV": 0.6, "spin's_spread": {"r²SCAN": 0.072, "LAK": 0.07, "HSE06": 0.064}, "atom_with_the_most_spin_in_its_sphere": {"r²SCAN": "Zn 49", "LAK": "Zn 49", "HSE06": "Zn 49"}, "nuclei,_which_are_any_H_and_the_atoms_with_the_most_spin_or_contact_density": [{"nucleus": "¹H of atom 153", "neighbours_(and_how_many_O_each_metal_has)": "Ga at 1.69 Å (3 O), Zn at 1.73 Å (2 O); nearest O at 2.72 and 2.74 Å", "spin_in_s,_p_and_d": {"r²SCAN": "0.016 0.003 0.000", "LAK": "0.014 0.003 0.000", "HSE06": "0.015 0.003 0.000"}, "isotropic_coupling_MHz": {"r²SCAN": 64.7, "LAK": 53.8, "HSE06": 57.2}, "principal_values_MHz": {"r²SCAN": [58.0, 58.6, 77.6], "LAK": [46.4, 47.1, 67.7], "HSE06": [50.0, 50.7, 70.9]}}, {"nucleus": "⁶⁷Zn of atom 49", "neighbours": "O at 1.89 and 1.90 Å; H at 1.73 Å; nearest metal Zn at 2.83 Å", "from_the_defect_Å": 1.73, "in_the_perfect_film": "O at 1.84, 1.87 and 1.90 Å; nearest metal Zn at 3.03 Å", "moved_from_there_Å": 0.51, "spin_in_s,_p_and_d": {"r²SCAN": "0.057 0.059 0.002", "LAK": "0.061 0.065 -0.002", "HSE06": "0.061 0.061 0.002"}, "isotropic_coupling_MHz": {"r²SCAN": 263, "LAK": 269, "HSE06": 270}, "principal_values_MHz": {"r²SCAN": [251, 254, 284], "LAK": [256, 258, 291], "HSE06": [258, 260, 292]}}, {"nucleus": "¹⁷O of atom 136", "neighbours_(and_how_many_O_each_metal_has)": "Zn at 1.91 Å (3 O), Zn at 1.93 Å (4 O), Zn at 2.00 Å (4 O), Zn at 2.01 Å (3 O)", "from_the_defect_Å": 3.84, "in_the_perfect_film": "Zn at 1.94 Å (4 O), Zn at 1.95 Å (4 O), Zn at 2.04 Å (4 O), Zn at 2.05 Å (4 O)", "moved_from_there_Å": 0.31, "spin_in_s,_p_and_d": {"r²SCAN": "0.010 0.063 0.000", "LAK": "0.010 0.068 0.000", "HSE06": "0.011 0.060 0.000"}, "isotropic_coupling_MHz": {"r²SCAN": -94, "LAK": -94, "HSE06": -97}, "principal_values_MHz": {"r²SCAN": [-81, -82, -119], "LAK": [-81, -82, -118], "HSE06": [-84, -84, -122]}}, {"nucleus": "⁶⁷Zn of atom 28", "neighbours": "O at 2.00, 2.01 and 2.03 Å; nearest metal Zn at 2.83 Å", "from_the_defect_Å": 2.19, "in_the_perfect_film": "O at 1.99, 2.00, 2.03 and 2.05 Å; nearest metal Zn at 2.92 Å", "moved_from_there_Å": 0.29, "spin_in_s,_p_and_d": {"r²SCAN": "0.030 0.020 0.007", "LAK": "0.029 0.021 0.006", "HSE06": "0.032 0.021 0.006"}, "isotropic_coupling_MHz": {"r²SCAN": 137, "LAK": 128, "HSE06": 143}, "principal_values_MHz": {"r²SCAN": [132, 134, 146], "LAK": [122, 124, 138], "HSE06": [137, 138, 152]}}, {"nucleus": "¹⁷O of atom 78", "neighbours_(and_how_many_O_each_metal_has)": "Zn at 1.89 Å (2 O), Zn at 1.97 Å (4 O), Zn at 1.99 Å (4 O), Zn at 2.03 Å (4 O)", "from_the_defect_Å": 3.07, "in_the_perfect_film": "Zn at 1.87 Å (3 O), Zn at 2.10 Å (4 O), Zn at 2.13 Å (4 O), Zn at 2.21 Å (4 O), Zn at 2.22 Å (5 O)", "moved_from_there_Å": 0.51, "spin_in_s,_p_and_d": {"r²SCAN": "0.006 0.052 0.000", "LAK": "0.006 0.053 0.000", "HSE06": "0.006 0.049 0.000"}, "isotropic_coupling_MHz": {"r²SCAN": -49.1, "LAK": -50.4, "HSE06": -50.5}, "principal_values_MHz": {"r²SCAN": [-38.9, -38.9, -69.5], "LAK": [-40.6, -40.7, -69.9], "HSE06": [-40.4, -40.7, -70.5]}}, {"nucleus": "⁶⁹Ga of atom 24", "neighbours": "O at 1.83, 1.83 and 1.85 Å; H at 1.69 Å; nearest metal Zn at 3.02 Å", "from_the_defect_Å": 1.69, "in_the_perfect_film": "O at 1.82, 1.84, 1.85 and 1.92 Å; nearest metal Zn at 3.06 Å", "moved_from_there_Å": 0.15, "spin_in_s,_p_and_d": {"r²SCAN": "0.015 0.025 0.005", "LAK": "0.015 0.025 0.004", "HSE06": "0.015 0.025 0.005"}, "isotropic_coupling_MHz": {"r²SCAN": 278, "LAK": 270, "HSE06": 273}, "principal_values_MHz": {"r²SCAN": [261, 262, 312], "LAK": [252, 253, 304], "HSE06": [255, 256, 306]}}, {"nucleus": "⁶⁷Zn of atom 34", "neighbours": "O at 1.91, 1.93 and 1.98 Å; nearest metal Zn at 2.87 Å", "from_the_defect_Å": 3.93, "in_the_perfect_film": "O at 1.94, 1.95, 2.02 and 2.10 Å; nearest metal Zn at 2.71 Å", "moved_from_there_Å": 0.24, "spin_in_s,_p_and_d": {"r²SCAN": "0.015 0.015 0.010", "LAK": "0.013 0.015 0.011", "HSE06": "0.017 0.017 0.009"}, "isotropic_coupling_MHz": {"r²SCAN": 67.9, "LAK": 55.8, "HSE06": 71.9}, "principal_values_MHz": {"r²SCAN": [62.8, 65.1, 75.9], "LAK": [50.2, 52.5, 64.6], "HSE06": [66.7, 68.8, 80.2]}}], "ESR_pattern's_standard_deviation_mT": {"whole": {"r²SCAN": 11.8, "LAK": 11.3, "HSE06": 11.4}, "without_the_nucleus_that_adds_most": {"r²SCAN": 3.8, "LAK": 3.2, "HSE06": 3.3}}, "run_times": ["r²SCAN single point with spin, and hyperfine couplings, in VASP (154 atoms): 1,602 s on 16 vCPUs (AMD EPYC).", "LAK single point with spin, and hyperfine couplings, in VASP (154 atoms): 1,894 s on 16 vCPUs (AMD EPYC).", "HSE06 single point with spin, and hyperfine couplings, in VASP (154 atoms): 2,288 s on 32 vCPUs (AMD EPYC)."]}